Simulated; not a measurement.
{"formula": "LiTaO3", "space_group": "R3c", "property": "the paramagnet's gap, local moments and mass enhancement, from its d electrons' repulsion", "method": {"name": "DFT+DMFT, starting from the crystal as relaxed in r²SCAN", "program": "w2dynamics 1.1.5; Quantum ESPRESSO 7.5; TRIQS 4.0.2", "settings": {"double_counting": "following", "kelvin": 600, "anion_u": true}, "run_in": "r²SCAN+DMFT at 600 K", "by_quantity": ["band gap: r²SCAN+DMFT at 600 K, paramagnetic"], "in_general": "Dynamical mean-field theory solves open d shells' density–density repulsion by quantum Monte Carlo, without magnetic order, spin–orbit coupling or correlations between atoms. It starts from DFT, with a fixed U lowering anions' p levels. U is from linear response (±0.5 eV), and J 70% of the atom's. Gaps are mostly within 1 eV of measurement (Fe₂O₃'s is nearly doubled), γ within about threefold. Some Mott insulators stay metallic. Its bands are r²SCAN's, or PBEsol's if that loop fails, lets a d count run away or loses a high spin. In our tests its gaps on r²SCAN's and PBEsol's bands differed by up to about 0.8 eV, either way. On r²SCAN's its γ was lower in 9 of 10 metals, typically by 15%, and so further below measurement in 8. On r²SCAN's bands over a third of the high-spin oxides of Mn, Fe and Co didn't settle, and so got no values. On PBEsol's, the fluoride MnF₂'s gap is 2 to 4 eV too narrow. Quantum ESPRESSO gives the bands and U. TRIQS gives the orbitals and lattice sums, and w2dynamics the Monte Carlo, which TRIQS repeats. Our own scripts run the loop, fit the self-energy, and derive gaps, masses and γ.", "caveats": ["A broad band may give none, though it holds many states. The gap is found from a self-energy that is continued from imaginary frequencies, so gaps that differ by under about 0.4 eV may differ only by noise.", "Hund's coupling, the double counting and the use of a U on anions were chosen here to suit measured gaps, masses and heat capacities, perhaps including this crystal's."]}, "structure": {"cell": {"a": 5.136, "c": 13.8}, "sites": [["Li", "6a", 0, 0, 0], ["Ta", "6a", 0, 0, 0.2168], ["O", "18b", 0.0471, 0.3437, 0.2856]], "relaxed_in": "r²SCAN", "starting_structure": "a measured one from the Crystallography Open Database"}, "values": {"paramagnet's_state_by_DMFT_(insulator_semimetal_bad_metal_damped_metal_or_Fermi_liquid)": "insulator", "paramagnet's_gap_by_DMFT_in_eV": 6.3, "magnetic_ions'_share_of_the_states_at_the_poorer_edge_of_the_gap_by_DMFT_taken_as_0_if_there_is_no_gap_or_a_wide_band_sets_it_in_%": 0, "mass_enhancement_by_DMFT": null, "electronic_heat_capacity_coefficient_γ_by_DMFT_per_formula_unit_in_mJ/(mol_K²)": null, "paramagnet's_largest_lasting_local_moment_along_one_axis_by_DMFT_in_μB": 0.0, "largest_instantaneous_local_moment_along_one_axis_by_DMFT_in_μB": 1.39}, "notes_on_the_results": {"notes": ["DFT+DMFT of the paramagnet at 600 K, by w2dynamics and TRIQS on Quantum ESPRESSO's r²SCAN bands without spin (with a GGA's pseudopotentials). The p levels are lowered by a fixed U, from linear response in other compounds: 8 eV on O. The d shells have U from linear response in PBEsol and J at 70% of the free atom's: 2.8 and 0.45 eV for Ta. Spin–orbit coupling is left out, though in Ta it can decide the state.", "The paramagnet is an insulator, with a gap of 6.3 eV, where the bands have a gap of 6.0 eV. In their nearest 0.5 eV, the main bodies of states are 2% Ta d on the filled side and 89% Ta d on the empty one.", "Ta's d shell holds 2.53 electrons with its share of the bonds (2.63 in the bands), and that number fluctuates by ±1.18. Electrons in each orbital (x lies along a, and z at right angles to a and b): t₂g 0.37 × 2; t₂g (dz²) 0.37; eg 0.71 × 2.", "Ta's moment is 1.39 μB at any instant, as a root mean square along one axis, and 0.03 μB of that lasts rather than being screened. Its d states peak at about −6.9, +3.6, +4.3 and +8.1 eV from the middle of the gap. Peaks that lie over 1 eV away are rough, and may merge. A broad band may give none, though it holds many states. The gap is found from a self-energy that is continued from imaginary frequencies, so gaps that differ by under about 0.4 eV may differ only by noise."]}, "run_times": {"this_calculation": ["Quantum ESPRESSO, DFPT@PBEsol linear-response Hubbard U with its ground state (10 atoms, 1 perturbed atom, coarse k- and q-meshes): 2.0 min on 16 vCPUs (AMD EPYC)."]}}